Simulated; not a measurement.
{"formula": "Sb2O5", "space_group": "C2/c", "property": "the formation energy and the cohesive energy", "method": {"name": "the RPA on formation and cohesion, starting from the crystal as relaxed in r²SCAN", "program": "VASP 6.6.1", "as_run": ["VASP calculated the energy by the RPA, with exact exchange, on r²SCAN's orbitals, for the structure that r²SCAN relaxed, and moved no atom."], "by_quantity": ["formation energy, cohesive energy: RPA"], "in_general": "Exact exchange plus correlation in the random-phase approximation (RPA), on r²SCAN's orbitals, for the relaxed crystal, its elements and most free atoms, without vibrations. It takes metals and magnets. In our tests it missed 41 measured formation enthalpies by 0.05 eV per atom on average, and r²SCAN by 0.07. Twelve light insulators' cohesive energies were 0.1 to 0.4 eV per atom below the measurements in Goldzak et al. (2022). VASP gives the exchange and correlation energies. In a second check, our DFT code repeats them for the crystal and most elements, but no free atom. Our own scripts combine and extrapolate runs with several cutoffs, k-meshes, boxes and frozen cores.", "caveats": ["In our tests the RPA bound most nonmagnetic oxides and fluorides too weakly, usually by under 0.1 eV per atom, and at worst by about 0.2.", "The error is judged from the changes with the k-mesh and from tests against a second program. The cohesive energy's error also has an allowance for the free atoms, which is largest, and partly a guess, for an open d shell. Both errors leave out the RPA's own error.", "The RPA's orbitals, r²SCAN's and not PBEsol's, were chosen here partly because they matched measured energies and volumes slightly better, in tests that may have included this crystal.", "This is the usual monoclinic Sb₂O₅. An early report has it as cubic."]}, "notes": ["VASP calculated the energy by the RPA, with exact exchange, on r²SCAN's orbitals, for the structure that r²SCAN relaxed, and moved no atom.", "The exact exchange has a correction for the frozen outer core of Sb, from separate runs with and without those shells in the valence.", "The error is judged from the changes with the k-mesh and from tests against a second program. The cohesive energy's error also has an allowance for the free atoms, which is largest, and partly a guess, for an open d shell. Both errors leave out the RPA's own error. Between two forms of one formula the elements cancel, which usually leaves an error of 0.01 to 0.025 eV per atom. The calculations went as far as 27 k-points for Sb₂O₅, with reduced cutoffs on the finest mesh."], "values": {"formation_energy_by_the_RPA_in_eV_per_atom": -1.42, "cohesive_energy_by_the_RPA_in_eV_per_atom": 3.96}, "structure": {"cell": {"a": 12.697, "b": 4.807, "c": 5.447, "beta": 103.74}, "sites": [["Sb", "8f", 0.1381, 0.241, 0.2805], ["O", "4e", 0, 0.4191, 0.25], ["O", "8f", 0.1029, 0.0848, 0.951], ["O", "8f", 0.2026, 0.4209, 0.6234]], "relaxed_in": "r²SCAN", "starting_structure": "a measured one from the Crystallography Open Database"}, "notes_on_the_results": {"notes": ["Formation energy by the RPA: −1.42 ± 0.03 eV per atom, from rhombohedral Sb (space group R-3m) and O₂ molecules, whose energies were found beforehand. Solid Sb is as r²SCAN+rVV10 relaxed it.", "r²SCAN itself gives a formation energy of −1.415 eV per atom. In our tests the RPA bound most nonmagnetic oxides and fluorides too weakly, usually by under 0.1 eV per atom, and at worst by about 0.2.", "Cohesive energy by the RPA: 3.96 ± 0.05 eV per atom, from free atoms, without zero-point motion. For comparison, it gives 2.73 for rhombohedral Sb and 2.46 for O₂ molecules, in eV per atom.", "r²SCAN itself gives a cohesive energy of 4.17 eV per atom. On the same structure as the RPA, exact exchange alone gives 1.5 eV per atom."], "on_the_method": {"uncertainty_of_the_calculation": {"formation energy": "0.03 eV per atom", "cohesive energy": "0.05 eV per atom"}}}, "run_times": {"this_calculation": ["Choice of k-meshes: 1 s on 4 vCPUs (Intel Xeon).", "VASP, r²SCAN ground state, 4 runs (14 atoms): from 40 s (9 k-points) to 17 min (864 k-points) on 16 vCPUs, summing to 20 min.", "VASP, RPA@r²SCAN total energy with its ground state (14 atoms, 2×2×2 k-mesh, 540 eV cutoff, all bands, 360 eV response cutoff): 1.7 h on 32 vCPUs (Intel Xeon).", "VASP, EXX@r²SCAN energy with its ground state, 2 runs (14 atoms, 6 k-points): 64 s to 2.2 min each on 16 vCPUs (Intel Xeon).", "VASP, RPA@r²SCAN total energy at reduced cutoffs with its ground state, 2 runs (14 atoms, 400 eV cutoff, bands to 220 eV, 150 eV response cutoff): 6.8 min (9 k-points) and 8.8 min (2×2×2 k-mesh) on 16 vCPUs.", "VASP, RPA@r²SCAN total energy at reduced cutoffs with its ground state (14 atoms, 3×3×3 k-mesh, 400 eV cutoff, bands to 220 eV, 150 eV response cutoff): 19 min on 32 vCPUs (Intel Xeon).", "Together these used 75 vCPU-hours."]}}